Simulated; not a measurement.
{"formula": "Ba2Ca(BO3)2", "space_group": "C2/m", "property": "surface energy and band edges", "of": {"face": "(0 0 1)", "termination": "Ba, with 2 O at 0.25 Å beneath it as cut"}, "method": {"name": "r²SCAN on a slab, with HSE06 for the band edges that are marked so", "program": "dft", "known_error": "In our tests on ten faces, ionisation energies were on average 0.4 eV off in HSE06 and 0.8 in r²SCAN, and up to 1.1 and 1.7 too low (MgO), and seven faces' affinities 0.3 and 0.4 eV off on average, and up to 0.9 and 1.2; the surface energy is untested."}, "notes": ["The band edges are the crystal's own, and leave out the face's states in the gap.", "The cut breaks 15.2 Ba–O (2.87 Å) bonds per nm², for the two new faces together.", "The slab is bare and stoichiometric. A learned potential (PET-OMat) chose its cut and starting positions, from which r²SCAN relaxed it, with its middle held. A reconstruction may have been missed.", "The remaining notes are on the crystal's structure and ground state.", "The gap in r²SCAN is typically 20 to 30% too narrow, by our tests."], "structure": {"cell": {"a": 9.674, "b": 5.446, "c": 6.64, "beta": 119.52}, "sites": [["Ba", "4i", 0.2115, 0, 0.6843], ["Ca", "2a", 0, 0, 0], ["B", "4i", 0.4371, 0, 0.2449], ["O", "4i", 0.2771, 0, 0.1763], ["O", "8j", 0.0176, 0.2805, 0.2733]], "relaxed_in": "r²SCAN", "starting_structure": "a measured one from the Crystallography Open Database", "slab": {"atoms": 33, "thickness_A": 17.3, "surface_cell": {"a": 5.45, "b": 5.55, "gamma": 119.4}}}, "values": {"surface_energy_J_per_m2": 0.42, "ionisation_energy_eV": 4.29, "electron_affinity_eV": -0.52, "ionisation_energy_hse06_eV": 5.09, "electron_affinity_hse06_eV": -0.8, "filled_surface_states_above_valence_top_eV": 0.1, "tensile_surface_stress_averaged_over_directions_N_per_m": -0.1, "outer_atoms_move_out_from_slab_middle_A": {"Ba": -0.14}}, "ground_state": {"method": "r²SCAN", "program": "dft", "energy_above_hull_meV_per_atom": 0, "magnetic_order": "none"}, "notes_on_the_results": {"notes": ["The slab's lowest empty level lies 0.9 eV below the crystal's conduction band. It isn't counted as a state of the face, since it is bound by under 0.7 eV, if at all, and so probably spreads into the vacuum."]}, "run_times": {"this_property": ["The learned potential PET-OMat, first guess at the structure, which DFT may not use (11 atoms): 15 s on 4 vCPUs (AMD EPYC).", "The learned potential PET-OMat, screening and relaxations of candidate slabs, 3 runs (at most 128 atoms): from 2.0 min (1 face) to 5.2 min (12 faces) on 16 vCPUs, summing to 9.6 min.", "r²SCAN relaxation in a fixed cell, 6 runs (cell with vacuum): from 11 s (22 atoms, 9 k-points, 6 steps) to 49 s (66 atoms, 6 k-points, 8 steps) on 16 vCPUs (AMD EPYC), summing to 2.5 min.", "r²SCAN single point, 7 runs: from 7 s (11 atoms, 72 k-points) to 25 s (33 atoms, 9 k-points, cell with vacuum) on 4 vCPUs (AMD EPYC), summing to 1.8 min.", "r²SCAN single point, 5 runs (cell with vacuum): from 14 s (44 atoms, 6 k-points) to 26 s (66 atoms, 8 k-points) on 16 vCPUs (AMD EPYC), summing to 98 s.", "r²SCAN single point with band energies, 3 runs (cell with vacuum): from 34 s (33 atoms, 16 k-points, bands at 24 k-points) to 58 s (66 atoms, 8 k-points, bands at 22 k-points) on 16 vCPUs (AMD EPYC), summing to 2.5 min.", "r²SCAN single point with band energies, 2 runs (11 atoms, bands at 1 k-point): 5 s (36 k-points) and 10 s (48 k-points) on 4 vCPUs (AMD EPYC).", "HSE06 single point (11 atoms, 36 k-points): 7 s on 16 vCPUs (AMD EPYC).", "HSE06 single point, 3 runs (cell with vacuum): from 2.0 min (22 atoms, 9 k-points) to 15 min (44 atoms, 6 k-points) on 16 vCPUs (AMD EPYC), summing to 20 min.", "Together these used 10 vCPU-hours.", "These runs were for 3 cuts of its faces together."]}}